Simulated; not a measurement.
{"formula": "ZrTeSe4", "space_group": "P2/m", "property": "dielectric response", "method": {"name": "r²SCAN perturbation theory for the field, and r²SCAN+rVV10 finite displacements for the vibrations, at 0 K", "program": "dft", "known_error": "In our tests against measurements, in r²SCAN, electronic permittivities over 5, in transition metals' compounds, were typically 16% too high (12 crystals), and static ones over 40 were from 6 to 130% too high, the largest worst (8, mostly measured at room temperature)."}, "notes": ["In our tests on crystals that have gaps under 1.5 eV and no Pb or Bi, the electronic permittivity was up to 40% off.", "The indices and the reflectance, at normal incidence, hold well below the gap and above the vibrations, and the polarisability is by Clausius and Mossotti's relation. A single permittivity is a mean over directions, and the single index and the reflectance follow from the mean electronic permittivity. The principal indices are listed lowest first, and the birefringence is their spread.", "Tensors have x along a and y in the plane of a and b, and a Born tensor is that of the atom at its site's listed position, with a row for each direction of the field. An element's sites are numbered in the structure's order.", "The listed frequencies are harmonic, at Γ and transverse, with each degenerate set given once. Stability away from Γ wasn't calculated.", "The values leave out spin–orbit coupling.", "The remaining notes are on the crystal's structure and ground state.", "Without spin–orbit coupling, a narrow gap in r²SCAN+rVV10 of a compound of Sb, Te, Hg or Tl can be too wide as well as too narrow.", "With spin–orbit coupling a gap in r²SCAN+rVV10 is usually too narrow, so it needn't be nearer the real one than the gap without."], "caution": "Some of these results are doubtful; see the notes after them.", "values": {"static_permittivity": 60.0, "electronic_permittivity": 14.5, "ionic_permittivity": 45.5, "refractive_index": 3.81, "principal_refractive_indices": [2.649, 4.121, 4.421], "birefringence": 1.773, "reflectance_below_the_gap": 0.341, "electronic_polarisability_Å3_per_formula_unit": 31.6, "static_permittivity_tensor": [[7.55, 0, -1.67], [0, 88.5, 0], [-1.67, 0, 84.0]], "electronic_permittivity_tensor": [[7.02, 0, -0.33], [0, 17.0, 0], [-0.33, 0, 19.5]], "born_charges_e": [{"site": "Zr", "mean": 5.55, "tensor": [[1.05, 0, -0.73], [0, 6.86, 0], [-0.55, 0, 8.73]]}, {"site": "Te", "mean": 6.29, "tensor": [[1.58, 0, 0.26], [0, 9.08, 0], [0.06, 0, 8.21]]}, {"site": "Se1", "mean": -2.88, "tensor": [[-0.37, 0, 0.29], [0, -4.25, 0], [-0.22, 0, -4.01]]}, {"site": "Se2", "mean": -3.04, "tensor": [[-0.95, 0, -0.06], [0, -3.72, 0], [0.46, 0, -4.46]]}], "infrared_active_frequencies_cm-1": [45, 49, 91, 96, 104, 117, 140, 234, 240], "permittivity_that_each_adds": [0.23, 7.25, 8.45, 17.1, 1.31, 8.14, 2.84, 0.11, 0.11], "other_optical_frequencies_cm-1": [138, 143, 145, 160, 162, 188], "highest_polar_longitudinal_frequency_cm-1": 246}, "structure": {"cell": {"a": 6.147, "b": 3.86, "c": 6.817, "beta": 90.52}, "sites": [["Zr", "1a", 0, 0, 0], ["Te", "1f", 0, 0.5, 0.5], ["Se", "2m", 0.259, 0, 0.3225], ["Se", "2n", 0.253, 0.5, 0.8403]], "relaxed_in": "r²SCAN+rVV10", "starting_structure": "a calculated one from the Alexandria database"}, "ground_state": {"method": "r²SCAN+rVV10", "program": "dft", "energy_above_hull_meV_per_atom": 65, "magnetic_order": "none"}, "notes_on_the_results": {"notes": ["Light that passes straight through the layers has indices of 4.121 and 4.420, which differ by 0.299. The least direct gap is only 0.93 eV in r²SCAN+rVV10, whose gaps are usually too narrow, so the electronic permittivity and the figures that grow with it may be too large. In our tests r²SCAN's ε∞ was 7% above measurement in GaAs, but 29% in Cu₂O, whose band edge has d states.", "For a field straight across the layers the static permittivity is 7.53. Of the 45.5 that the ions add to the mean permittivity, 17.1 comes from the vibration at 96 cm⁻¹ (kinetic energy 54% Se, 34% Te and 12% Zr), 8.45 from that at 91 cm⁻¹ (82% Se and 11% Te) and 8.14 from that at 117 cm⁻¹ (50% Se and 47% Zr). The lowest vibration that adds 0.1 or more is at 45 cm⁻¹ (39% Zr, 38% Te and 23% Se), and adds 0.23. The polar vibrations' mean frequency, weighted by what each adds and taken over inverse squares, is 82 cm⁻¹.", "The lowest optical vibration's kinetic energy is 39% Zr, 38% Te and 23% Se, and the highest one's 38% Se, 38% Zr and 24% Te.", "The structure's symmetry forbids piezoelectricity."]}, "run_times": {"this_property": ["r²SCAN+rVV10 finite-difference Γ-point phonons with their ground state (6 atoms, 144 k-points): 1.9 min on 16 vCPUs (Intel Xeon).", "r²SCAN DFPT permittivity and Born charges with their ground state (6 atoms, 144 k-points, 500-point k-mesh for the density and further k-points of its own for the field's response): 41 s on 16 vCPUs (AMD EPYC).", "Together these used 42 vCPU-minutes."]}}